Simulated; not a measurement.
{"formula": "NaLuCr2O8", "space_group": "I-4m2", "property": "refractive index and optical absorption", "method": {"name": "r²SCAN by independent particles, moved to HSE06's gap, without excitons, local fields, phonons or spin–orbit coupling", "program": "dft", "known_error": "In our tests on 54 crystals with direct gaps over 1.2 eV, it missed the refractive index measured below the gap by 3% on average, while Abbe numbers were about a quarter too high, and absorption near the edge was often only half the measured."}, "notes": ["r²SCAN puts lutetium's filled 4f level too high, so it may form the valence top here or mix into it, where a real crystal's doesn't.", "The chromate ion also absorbs light below this gap, by an excitation within the ion, so the gap is no edge of absorption. The onsets and the Abbe number are then too high, and the index too low.", "The onsets share the error of HSE06's gap. We have no test on chromates, and in our tests on 35 oxides of other early transition metals with wide gaps, HSE06 lay 1.0 eV above the measured edge of absorption on average.", "The remaining notes are on the crystal's structure and ground state.", "The gap in r²SCAN is typically 20 to 30% too narrow, by our tests."], "values": {"refractive_index_at_long_wavelengths": 2.14, "electronic_permittivity": 4.58, "refractive_index_at_589_nm": 2.24, "refractive_index_at_589_nm_by_polarisation": {"across c": 2.2, "along c": 2.32}, "birefringence_at_long_wavelengths": 0.117, "birefringence_at_589_nm": 0.124, "abbe_number": 15, "onset_of_direct_absorption_at_1_per_μm_eV": 3.61, "onset_above_band_gap_eV": 0.16, "onset_of_direct_absorption_at_10_per_μm_eV": 4.02, "direct_absorption_at_589_nm_per_μm": 0, "efficiency_of_an_ideal_solar_cell_0.5_μm_thick_by_direct_absorption_percent": 0.8}, "structure": {"cell": {"a": 7.074, "c": 6.111}, "sites": [["Na", "2a", 0, 0, 0], ["Lu", "2c", 0, 0.5, 0.25], ["Cr", "2b", 0, 0, 0.5], ["Cr", "2d", 0, 0.5, 0.75], ["O", "8i", 0.1888, 0, 0.6557], ["O", "8i", 0.3209, 0, 0.0799]], "relaxed_in": "r²SCAN", "starting_structure": "a guess, made by putting other elements into another crystal's structure, and relaxing or resizing it with learned potentials"}, "ground_state": {"method": "r²SCAN", "program": "dft", "energy_above_hull_meV_per_atom": 0, "magnetic_order": "none"}, "notes_on_the_results": {"notes": ["Every transition is moved up by 1.06 eV, which makes the least direct gap 3.45 eV, as in HSE06. That is also its band gap.", "The transition across r²SCAN's least direct gap, at Γ, is forbidden or nearly so: its Kane energy 2|p|²/m is under 0.01 eV. No transition at that point up to 3.0 eV higher has a mean Kane energy of 1 eV.", "Some polarisation reaches 1 per μm at 3.59 eV, and at 3.88 eV all of them do, a spread of 0.29 eV. By axis, it is first reached at 3.59 eV across c and 3.88 eV along c.", "Up to 10 eV, the mean ε₂, smoothed by 0.1 eV, has 5 peaks, of which the lowest in energy and the most prominent are 8.2 at 4.6 eV, 5.3 at 6.8 eV, 5.0 at 7.6 eV and 4.6 at 8.2 eV."]}, "run_times": {"this_property": ["HSE06 single point (12 atoms, 4×4×4 k-mesh): 23 s on 16 vCPUs (Intel Xeon).", "r²SCAN single point with independent-particle optics (12 atoms, 5×5×5 k-mesh, 105 bands, k·p interpolation between the k-points): 54 s on 4 vCPUs (Intel Xeon).", "r²SCAN single point with independent-particle optics (12 atoms, 5×5×5 k-mesh, 1 k-point for the optics, 33 empty bands): 23 s on 4 vCPUs (Intel Xeon).", "Together these used 11 vCPU-minutes."]}}